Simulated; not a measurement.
{"formula": "Ti3NbC2P2", "space_group": "P3m1", "property": "electric field gradients and quadrupole couplings", "method": {"name": "r²SCAN", "program": "dft", "known_error": "In our tests on 74 crystals, 83 quadrupole couplings of various elements lay typically 10% from the measured ones, and within 25% four times in five, though small ones can be far off."}, "notes": ["The gradients are for atoms at rest. Vzz is the tensor's principal value of largest size. A coupling is the size of eQVzz/h, for the isotope's tabulated quadrupole moment Q (Stone, IAEA, INDC(NDS)-0833, 2021). A site's number counts its element's sites in the structure's order."], "structure": {"cell": {"a": 3.216, "c": 11.463}, "sites": [["Ti", "1a", 0, 0, 0], ["Ti", "1a", 0, 0, 0.2928], ["Ti", "1b", "1/3", "2/3", 0.4943], ["Nb", "1b", "1/3", "2/3", 0.7943], ["C", "1c", "2/3", "1/3", 0.3936], ["C", "1c", "2/3", "1/3", 0.9024], ["P", "1a", 0, 0, 0.642], ["P", "1b", "1/3", "2/3", 0.1468]], "relaxed_in": "r²SCAN", "starting_structure": "a calculated one from the Open Quantum Materials Database"}, "values": {"sites": {"Ti1": {"Vzz_1e21_V_per_m2": -0.24, "asymmetry": 0.0, "isotope": "49Ti", "quadrupole_coupling_size_MHz": 1.44, "highest_NQR_line_MHz": 0.308}, "Ti2": {"Vzz_1e21_V_per_m2": -0.79, "asymmetry": 0.0, "isotope": "49Ti", "quadrupole_coupling_size_MHz": 4.73, "highest_NQR_line_MHz": 1.01}, "Ti3": {"Vzz_1e21_V_per_m2": -0.44, "asymmetry": 0.0, "isotope": "49Ti", "quadrupole_coupling_size_MHz": 2.63, "highest_NQR_line_MHz": 0.563}, "Nb": {"Vzz_1e21_V_per_m2": -1.98, "asymmetry": 0.0, "Vzz_axis": "along c", "isotope": "93Nb", "quadrupole_coupling_size_MHz": 15.3, "highest_NQR_line_MHz": 2.55}, "C1": {"Vzz_1e21_V_per_m2": 0.29, "asymmetry": 0.0}, "C2": {"Vzz_1e21_V_per_m2": 0.27, "asymmetry": 0.0}, "P1": {"Vzz_1e21_V_per_m2": -2.29, "asymmetry": 0.0}, "P2": {"Vzz_1e21_V_per_m2": -2.48, "asymmetry": 0.0}}}, "ground_state": {"method": "r²SCAN", "program": "dft", "energy_above_hull_meV_per_atom": 8, "magnetic_order": "none"}, "notes_on_the_results": {"notes": ["By Löwdin's projections, Nb's d orbitals hold 4.16 electrons, and dxy + dx²−y² − (dxz + dyz)/2 − dz² is −0.05, with z along the axis of Vzz. These counts move charge from anions to cations, so they compare only between sites with like neighbours, and to about 0.03 electron. A positive imbalance makes Vzz more positive, but uneven p orbitals, which aren't counted, often outweigh it.", "At Ti1, Ti2, Ti3, C1, C2, P1 and P2, a coarser mesh of k-points may change the gradient by up to a quarter, or by 0.04 × 10²¹ V/m² where it is small."]}, "run_times": {"this_property": ["r²SCAN single point with electric field gradients, 2 runs (8 atoms): 17 s (2,178 k-points) and 21 s (4,375 k-points) on 16 vCPUs (AMD EPYC).", "r²SCAN single point (8 atoms, 900 k-points): 30 s on 4 vCPUs (AMD EPYC).", "Together these used 12 vCPU-minutes."]}}